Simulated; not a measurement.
{"formula": "Nb2Ru3Ge2", "space_group": "R3m", "property": "surface energy and band edges", "of": {"face": "(0 1 -1 5)", "terminations": ["Nb, with Ru at 0.26 Å and Ge at 0.73 Å beneath it as cut", "Ge, with Ru at 0.26 Å and Nb at 0.71 Å beneath it as cut"]}, "method": {"name": "r²SCAN on a slab, with HSE06 for the band edges that are marked so", "program": "dft", "known_error": "In our tests on ten faces, ionisation energies were on average 0.4 eV off in HSE06 and 0.8 in r²SCAN, and up to 1.1 and 1.7 too low (MgO), and seven faces' affinities 0.3 and 0.4 eV off on average, and up to 0.9 and 1.2; the surface energy is untested."}, "notes": ["The band edges given are the crystal's own.", "The surface stress is rough: in our test on one face of a metal, it went from 0.8 to 1.9 N/m with the mesh and the thickness.", "The slab's two sides differ, so its energy and stress are their means, and any pair of numbers is in the order of the terminations.", "The slab is bare and stoichiometric. A learned potential (PET-OMat) chose its cut and starting positions, from which r²SCAN relaxed it, with its middle held. A reconstruction may have been missed.", "The remaining notes are on the crystal's structure and ground state.", "In an intermetallic compound, boride, carbide or silicide of a transition metal, the gap in r²SCAN can be too wide as well as too narrow."], "caution": "Some of these results are doubtful; see the notes after them.", "structure": {"cell": {"a": 4.29, "c": 20.887}, "sites": [["Nb", "3a", 0, 0, 0], ["Nb", "3a", 0, 0, 0.4899], ["Ru", "3a", 0, 0, 0.1223], ["Ru", "3a", 0, 0, 0.6185], ["Ru", "3a", 0, 0, 0.8713], ["Ge", "3a", 0, 0, 0.2527], ["Ge", "3a", 0, 0, 0.7411]], "relaxed_in": "r²SCAN", "starting_structure": "a calculated one from the Open Quantum Materials Database", "slab": {"atoms": 42, "thickness_A": 16.7, "surface_cell": {"a": 4.29, "b": 9.56, "gamma": 77.0}}}, "values": {"mean_surface_energy_J_per_m2": 2.25, "ionisation_energy_eV": [3.92, 4.57], "electron_affinity_eV": [3.65, 4.29], "ionisation_energy_hse06_eV": [4.0, 4.66], "electron_affinity_hse06_eV": [3.29, 3.96], "work_function_eV": [3.83, 4.47], "mean_tensile_surface_stress_averaged_over_directions_N_per_m": 2.2, "outer_atoms_move_out_from_slab_middle_A": [{"Nb": -0.21}, {"Ge": -0.3}]}, "ground_state": {"method": "r²SCAN", "program": "dft", "energy_above_hull_meV_per_atom": 0, "magnetic_order": "none"}, "notes_on_the_results": {"notes": ["The slab has no gap, because its faces have states of their own or charge passes between them. Moments or a larger reconstruction could open a gap and lower the energy.", "The band edges in HSE06 rest on its gap for the crystal, of 0.70 eV. In our tests on eight semiconductors of Ru or Ir, HSE06's gaps were 0.3 eV wider than measured on average, and r²SCAN's were the nearer in six.", "HSE06 was run on a mesh that is coarse for a slab with no gap, so its band edges are less sure.", "The cut breaks 12.5 Nb–Ge (2.92 to 3.01 Å), 12.5 Nb–Ru (2.58 to 2.69 Å) and 12.5 Ru–Ge (2.57 to 2.72 Å) bonds per nm², besides 10.0 Ru–Ru (2.99 to 3.02 Å) contacts, for the two new faces together."]}, "run_times": {"this_property": ["The learned potential PET-OMat, first guess at the structure, which DFT may not use (7 atoms): 9 s on 4 vCPUs (Intel Xeon).", "The learned potential PET-OMat, screening and relaxations of candidate slabs, 5 runs (at most 128 atoms): from 35 s (1 face) to 3.9 min (14 faces) on 16 vCPUs, summing to 7.0 min.", "r²SCAN single point, 14 runs: from 15 s (7 atoms, 245 k-points) to 5.0 min (7 atoms, 1,872 k-points) on 4 vCPUs, summing to 19 min.", "r²SCAN single point, 33 runs: from 12 s (14 atoms, 192 k-points) to 6.7 min (84 atoms, 56 k-points, cell with vacuum) on 16 vCPUs, summing to 60 min.", "r²SCAN relaxation in a fixed cell, 15 runs (cell with vacuum): from 34 s (28 atoms, 18 k-points, 7 steps) to 4.9 min (84 atoms, 25 k-points, 7 steps) on 16 vCPUs, summing to 28 min.", "HSE06 single point with band energies (7 atoms, 196 k-points, bands at 4 k-points): 24 s on 16 vCPUs (AMD EPYC).", "r²SCAN single point with band energies (7 atoms, 196 k-points, bands at 1 k-point): 9 s on 4 vCPUs (AMD EPYC).", "HSE06 single point, 5 runs (cell with vacuum): from 2.2 min (28 atoms, 15 k-points) to 8.1 min (56 atoms, 9 k-points) on 16 vCPUs (AMD EPYC), summing to 21 min.", "Together these used 32 vCPU-hours.", "These runs were for 8 cuts of its faces together."]}}